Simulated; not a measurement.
{"formula": "NpRh2Ge2", "space_group": "I4/mmm", "property": "a calculation that gave no result", "of": {"calculation": "a calculation of field gradients", "settings": {"element": "Ge", "spin_orbit": false}}, "method": {"name": "a calculation of field gradients, for the crystal as relaxed in r²SCAN", "program": "dft"}, "notes": ["The remaining notes are on the crystal's structure and ground state.", "A partly filled 5f shell has several states in r²SCAN, and a calculation can end in one that is up to 0.1 eV per atom above the lowest, with another gap and another ranking of the magnetic orders. In our tests, r²SCAN's volumes for metals with moments on uranium, plutonium or americium ran from 6% too small to 15% too large.", "The ground state's moments on neptunium are the spins alone, without the orbital moments that spin–orbit coupling brings. The real moments on neptunium, and their order, may be quite different, and in many such metals they vanish.", "DFT can miss strong correlation in the 5f bands of neptunium, so the real states at the Fermi level may be quite different.", "r²SCAN can give a metal moments that are too large, or that the real one lacks, and can choose the wrong order."], "caution": "The crystal's structure or ground state is in some doubt; see the notes after the results.", "structure": {"cell": {"a": 4.133, "c": 10.483}, "sites": [["Np", "2a", 0, 0, 0], ["Rh", "4d", 0, 0.5, 0.25], ["Ge", "4e", 0, 0, 0.3762]], "relaxed_in": "r²SCAN", "starting_structure": "a calculated one from the Materials Project"}, "ground_state": {"method": "r²SCAN", "program": "dft", "energy_above_hull_meV_per_atom": 0, "magnetic_order": "ferromagnetic", "kind_of_order_is_decided_in_this_method": false}, "notes_on_the_results": {"notes": ["It was stopped before it finished.", "The remaining notes are on the crystal's structure and ground state.", "The magnetic order is undecided, since an order that lay near or below parallel spins in rougher runs has no final run on this structure."]}, "run_times": {"this_calculation": ["r²SCAN single point with electric field gradients, with its SCF unconverged, 4 runs (10 atoms, spin-polarised): from 9.5 min (1,152 k-points) to 30 min (2,304 k-points) on 16 vCPUs (AMD EPYC), summing to 72 min.", "r²SCAN single point with electric field gradients, out of memory (10 atoms, 2,304 k-points, spin-polarised): 3 s on 32 vCPUs (AMD EPYC).", "Together these used 19 vCPU-hours."]}}